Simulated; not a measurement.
{"formula": "Sr3Ga3Ge2NbO14", "space_group": "P321", "property": "infrared spectrum", "method": {"name": "r²SCAN, from the harmonic vibrations at Γ and the Born charges", "program": "dft", "known_error": "In our tests of r²SCAN on 200 measured infrared and Raman lines of 41 crystals, half of the frequencies were within 1.6% and nine in ten within 7%, soft ones worst, but no intensity was compared with a measurement."}, "notes": ["By symmetry, the optical modes are 10A1, seen in Raman spectra alone; 12A2, seen in infrared spectra alone; and 22E, seen in both Raman and infrared spectra.", "Only a few kinds of bond are examined in naming a mode's motion, so it may also stretch others.", "The lines are at their harmonic, transverse frequencies. Stability away from Γ wasn't calculated. Intensities are areas, averaged over directions and for a mole of the formula as it's written. A relative one has the largest as 100, and is null where symmetry forbids the line. Brackets give the direction of the field that is absorbed. Only the main shares of the kinetic energy are given.", "The remaining notes are on the crystal's structure and ground state.", "In a wide-gap oxide of Ti, V, Nb, Ta, Mo or W, the gap in r²SCAN is typically 0 to 15% below the measured edge of absorption, by our tests."], "caution": "Some of these results are doubtful; see the notes after them.", "values": {"infrared_active_lines": 34, "strongest_line_cm-1": 620, "its_intensity_km_per_mol": 1921, "total_intensity_km_per_mol": 16449, "highest_polar_longitudinal_frequency_cm-1": 832, "lines": [{"frequency_cm-1": 59, "symmetry": "A2 (∥ c)", "relative_intensity": 9, "raman_active": false, "kinetic_energy": "O 67%, Sr 24%"}, {"frequency_cm-1": 99, "symmetry": "E (⊥ c)", "relative_intensity": 3, "raman_active": true, "kinetic_energy": "Sr 64%"}, {"frequency_cm-1": 105, "symmetry": "A2 (∥ c)", "relative_intensity": 5, "raman_active": false, "kinetic_energy": "O 47%, Nb 21%"}, {"frequency_cm-1": 106, "symmetry": "E (⊥ c)", "relative_intensity": 0, "raman_active": true, "kinetic_energy": "Ga 35%, Sr 23%, O 15%"}, {"frequency_cm-1": 119, "symmetry": "E (⊥ c)", "relative_intensity": 7, "raman_active": true, "kinetic_energy": "Sr 81%"}, {"frequency_cm-1": 124, "symmetry": "A1", "relative_intensity": null, "raman_active": true, "kinetic_energy": "Sr 73%"}, {"frequency_cm-1": 127, "symmetry": "E (⊥ c)", "relative_intensity": 2, "raman_active": true, "kinetic_energy": "Sr 32%, Ge 26%, O 23%"}, {"frequency_cm-1": 133, "symmetry": "A2 (∥ c)", "relative_intensity": 4, "raman_active": false, "kinetic_energy": "Sr 73%, Ga 16%"}, {"frequency_cm-1": 147, "symmetry": "A2 (∥ c)", "relative_intensity": 20, "raman_active": false, "kinetic_energy": "O 46%, Ga 25%, Sr 18%"}, {"frequency_cm-1": 164, "symmetry": "A1", "relative_intensity": null, "raman_active": true, "kinetic_energy": "Ge 58%, O 33%"}, {"frequency_cm-1": 167, "symmetry": "E (⊥ c)", "relative_intensity": 3, "raman_active": true, "kinetic_energy": "O 50%, Ga 17%, Nb 16%"}, {"frequency_cm-1": 173, "symmetry": "E (⊥ c)", "relative_intensity": 53, "raman_active": true, "kinetic_energy": "O 44%, Sr 31%"}, {"frequency_cm-1": 188, "symmetry": "E (⊥ c)", "relative_intensity": 5, "raman_active": true, "kinetic_energy": "O 44%, Sr 23%"}, {"frequency_cm-1": 191, "symmetry": "A1", "relative_intensity": null, "raman_active": true, "kinetic_energy": "Ga 45%, O 33%, Sr 20%"}, {"frequency_cm-1": 203, "symmetry": "A2 (∥ c)", "relative_intensity": 8, "raman_active": false, "kinetic_energy": "Ge 34%, Ga 32%, Sr 18%"}, {"frequency_cm-1": 216, "symmetry": "E (⊥ c)", "relative_intensity": 6, "raman_active": true, "kinetic_energy": "Ga 57%, O 32%"}, {"frequency_cm-1": 228, "symmetry": "A1", "relative_intensity": null, "raman_active": true, "kinetic_energy": "O 95%"}, {"frequency_cm-1": 243, "symmetry": "E (⊥ c)", "relative_intensity": 22, "raman_active": true, "kinetic_energy": "O 79%, Ga 18%"}, {"frequency_cm-1": 244, "symmetry": "A2 (∥ c)", "relative_intensity": 3, "raman_active": false, "kinetic_energy": "O 43%, Ga 30%, Sr 23%"}, {"frequency_cm-1": 269, "symmetry": "E (⊥ c)", "relative_intensity": 6, "raman_active": true, "kinetic_energy": "O 76%, Ga 16%"}, {"frequency_cm-1": 289, "symmetry": "E (⊥ c)", "relative_intensity": 0, "raman_active": true, "kinetic_energy": "O 81%"}, {"frequency_cm-1": 295, "symmetry": "E (⊥ c)", "relative_intensity": 20, "raman_active": true, "kinetic_energy": "O 58%, Nb 22%"}, {"frequency_cm-1": 309, "symmetry": "A2 (∥ c)", "relative_intensity": 34, "raman_active": false, "kinetic_energy": "Nb 50%, O 24%, Ga 22%"}, {"frequency_cm-1": 332, "symmetry": "E (⊥ c)", "relative_intensity": 74, "raman_active": true, "kinetic_energy": "O 75%, Ge 20%"}, {"frequency_cm-1": 339, "symmetry": "A1", "relative_intensity": null, "raman_active": true, "kinetic_energy": "O 72%, Ga 26%"}, {"frequency_cm-1": 366, "symmetry": "E (⊥ c)", "relative_intensity": 20, "raman_active": true, "kinetic_energy": "O 84%"}, {"frequency_cm-1": 440, "symmetry": "E (⊥ c)", "relative_intensity": 32, "raman_active": true, "kinetic_energy": "O 92%"}, {"frequency_cm-1": 481, "symmetry": "E (⊥ c)", "relative_intensity": 22, "raman_active": true, "kinetic_energy": "O 80%"}, {"frequency_cm-1": 486, "symmetry": "A2 (∥ c)", "relative_intensity": 73, "raman_active": false, "kinetic_energy": "O 86%"}, {"frequency_cm-1": 498, "symmetry": "E (⊥ c)", "relative_intensity": 13, "raman_active": true, "kinetic_energy": "O 80%"}, {"frequency_cm-1": 520, "symmetry": "A1", "relative_intensity": null, "raman_active": true, "kinetic_energy": "O 81%"}, {"frequency_cm-1": 535, "symmetry": "A2 (∥ c)", "relative_intensity": 35, "raman_active": false, "kinetic_energy": "O 73%, Ga 15%"}, {"frequency_cm-1": 547, "symmetry": "E (⊥ c)", "relative_intensity": 53, "raman_active": true, "kinetic_energy": "O 79%"}, {"frequency_cm-1": 548, "symmetry": "A1", "relative_intensity": null, "raman_active": true, "kinetic_energy": "O 99%"}, {"frequency_cm-1": 597, "symmetry": "A2 (∥ c)", "relative_intensity": 98, "raman_active": false, "kinetic_energy": "O 86%", "motion": "stretches Ga–O"}, {"frequency_cm-1": 620, "symmetry": "E (⊥ c)", "relative_intensity": 100, "raman_active": true, "kinetic_energy": "O 94%", "motion": "stretches Ga–O"}, {"frequency_cm-1": 666, "symmetry": "E (⊥ c)", "relative_intensity": 0, "raman_active": true, "kinetic_energy": "O 90%", "motion": "stretches Ga–O"}, {"frequency_cm-1": 733, "symmetry": "E (⊥ c)", "relative_intensity": 77, "raman_active": true, "kinetic_energy": "O 88%", "motion": "stretches Ge–O"}, {"frequency_cm-1": 775, "symmetry": "A1", "relative_intensity": null, "raman_active": true, "kinetic_energy": "O 97%", "motion": "stretches Ga–O"}, {"frequency_cm-1": 788, "symmetry": "A2 (∥ c)", "relative_intensity": 34, "raman_active": false, "kinetic_energy": "O 86%", "motion": "stretches Ge–O"}, {"frequency_cm-1": 791, "symmetry": "A1", "relative_intensity": null, "raman_active": true, "kinetic_energy": "O 89%", "motion": "stretches Ge–O"}, {"frequency_cm-1": 793, "symmetry": "E (⊥ c)", "relative_intensity": 14, "raman_active": true, "kinetic_energy": "O 90%", "motion": "stretches Ge–O and Ga–O"}, {"frequency_cm-1": 819, "symmetry": "A2 (∥ c)", "relative_intensity": 0, "raman_active": false, "kinetic_energy": "O 93%", "motion": "stretches Ge–O and Ga–O"}, {"frequency_cm-1": 829, "symmetry": "A1", "relative_intensity": null, "raman_active": true, "kinetic_energy": "O 93%", "motion": "stretches Ge–O and Ga–O"}]}, "structure": {"cell": {"a": 8.39, "c": 5.12}, "sites": [["Sr", "3e", 0.4247, 0, 0], ["Ga", "3f", 0.7519, 0, 0.5], ["Ge", "2d", "1/3", "2/3", 0.4686], ["Nb", "1a", 0, 0, 0], ["O", "2d", "1/3", "2/3", 0.8034], ["O", "6g", 0.0897, 0.2183, 0.7666], ["O", "6g", 0.1587, 0.6951, 0.3201]], "relaxed_in": "r²SCAN", "starting_structure": "a calculated one from the Materials Cloud three-dimensional crystals database, as copied in the data set Massive Atomic Diversity"}, "ground_state": {"method": "r²SCAN", "program": "dft", "energy_above_hull_meV_per_atom": 0, "magnetic_order": "none"}, "notes_on_the_results": {"notes": ["The second strongest line, at 597 cm⁻¹, is 98% as strong as the strongest, so a small error could make them change places.", "The Born charges, as means over directions and each element's atoms, are 2.52 for Sr, 3.03 for Ga, 3.17 for Ge, 6.12 for Nb and −2.08 for O. A line's dipole needn't follow from the mean Born charges, since their principal values run from 5.34 to 7.70 for Nb and from −3.64 to −1.35 for O."]}, "run_times": {"this_property": ["r²SCAN DFPT Γ-point phonons, permittivity and Born charges with their ground state (23 atoms, 36 k-points, further k-points of its own for the field's response): 57 s on 16 vCPUs (AMD EPYC)."]}}